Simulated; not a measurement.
{"formula": "Sr3InP3", "space_group": "Pnma", "property": "orbital make-up of the electronic states", "method": {"name": "r²SCAN+rVV10, with Löwdin's projections of the states", "program": "our DFT code", "known_error": "In our tests on 61 crystals, our DFT code and VASP agreed within 0.05 eV on a centre and 1 point on a share nine times in ten, but another choice of orbitals often changes a share by 10 to 60% of itself, and typically moves a centre by 0.1 eV, or by 0.3 for an early metal's d and 0.7 for a metal's p."}, "notes": ["Our DFT code projects the states on free atoms' orbitals, made orthogonal by Löwdin's method, and our own script averages over energy, so counts and shares are approximate.", "A shell's centre is the mean energy of the middle 80% of its filled states, over all its element's atoms, and its marks are the means around their 10% and 90% points. Its count includes its share of the bonds, so a formally empty shell has one too.", "Energies are from the valence-band top, and states are counted down to −17 eV. A shell may have gaps between its marks, so its centre is a mean and needn't be a level. Weight in a distant band can pull a mark far out, and the centre too.", "The shares of the highest filled and the lowest empty state are means over any states that are degenerate with them. Those within 0.3 eV can differ, since a flatter band nearby can outweigh that state.", "The rest of the states lies in shells that aren't named, such as most elements' outer s, or in no orbital, as between the atoms. Most metals' empty p shells aren't projected on, so their neighbours' counts and shares take in part of that weight.", "The empty d shell of Sr is projected on for the shares, and not for the counts.", "The d shell of Sr is wide enough to take in part of the neighbours' states, so its weight in the filled states can be too high.", "These states are calculated without spin–orbit coupling, which would split In 5p."], "caution": "The crystal's structure or ground state is in some doubt; see the notes after the results.", "values": {"filled_shells": {"In 5s": {"electrons_per_atom": 1.1, "centre_eV": -6.31, "lower_mark_eV": -10.3, "upper_mark_eV": -4.4}, "In 5p": {"electrons_per_atom": 1.9, "centre_eV": null, "lower_mark_eV": null, "upper_mark_eV": -1.7}, "P 3p": {"electrons_per_atom": 4.6, "centre_eV": -1.54, "lower_mark_eV": -3.5, "upper_mark_eV": -0.5}}, "shares_within_0.3_eV_of_the_valence_band_top_percent": {"P 3p": 84, "Sr 4d": 13, "In 5p": 1, "the rest": 3}, "shares_within_0.3_eV_of_the_conduction_band_bottom_percent": {"Sr 4d": 37, "In 5p": 17, "P 3p": 14, "In 5s": 13, "the rest": 19}, "shares_of_the_highest_filled_state_percent": {"P 3p": 88, "Sr 4d": 9, "the rest": 2}, "shares_of_the_lowest_empty_state_percent": {"Sr 4d": 47, "In 5p": 17, "P 3p": 11, "In 5s": 9, "the rest": 15}}, "structure": {"cell": {"a": 12.818, "b": 4.324, "c": 13.825}, "sites": [["Sr", "4c", 0.0737, 0.25, 0.1045], ["Sr", "4c", 0.2742, 0.25, 0.2935], ["Sr", "4c", 0.3562, 0.25, 0.003], ["In", "4c", 0.0526, 0.25, 0.7018], ["P", "4c", 0.0467, 0.25, 0.3564], ["P", "4c", 0.0952, 0.25, 0.885], ["P", "4c", 0.2416, 0.25, 0.6281]], "relaxed_in": "r²SCAN+rVV10", "starting_structure": "a measured one from the Crystallography Open Database"}, "ground_state": {"method": "r²SCAN+rVV10", "program": "our DFT code", "energy_above_hull_meV_per_atom": 0, "magnetic_order": "none"}, "notes_on_the_results": {"notes": ["Part of In 5p lies far down, among the s bands, which pull its lower mark down to −9.5 eV, and can pull its centre too, which comes out at −4.30 eV, so neither is given as a value.", "The remaining notes are on the crystal's structure and ground state.", "Learned potentials relaxed some other structures of this formula and put them higher, and DFT didn't calculate them, so one may still be lower.", "At its size, the gap in r²SCAN+rVV10 is typically 20 to 40% too narrow, by our tests, and can be under half the real one."]}, "run_times": {"this_property": ["Our DFT code, r²SCAN+rVV10 single point with density of states, 2 runs (28 atoms, 54 k-points, 260-point k-mesh for the density of states): 68 to 78 s each on 16 vCPUs (AMD EPYC).", "Of these, the runs added for the analysis of the shells (methods run: r²SCAN+rVV10) used 18 vCPU-minutes.", "Of these, the runs added for the analysis of the band edges (methods run: r²SCAN+rVV10) used 21 vCPU-minutes.", "A calculation may also rest on runs that weren't added for it."]}}